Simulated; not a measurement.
{"property": "migration barrier of a dopant or an impurity", "host": "ZrSiO4", "host_structure": "zircon-type", "guest": "Ga", "defect": "interstitial Ga", "charge": 3, "unpaired_electrons": 0, "choice_of_charge": "A rough first look in r²SCAN tried the charges +3 and +1. This one was taken as the lowest of those over part of the gap. It needn't be the stable one at a given Fermi level.", "definition": "The highest point of the lowest path that was found on which the guest can travel without end in at least one direction, counted from the defect's lowest form (a form is a relaxed local minimum), at a fixed charge and spin. As for diffusion in equilibrium, the path needn't pass through that form, though a guest that starts there has to get out of it first. The guest may take a host atom's site while that atom stays beside it (within 3.3 Å for the lowest form, unless the path has a lower one, and about 4.7 Å on the way, or 0.3 Å more in the larger cell). It leaves out the energy to form the defect, and any trapping at others.", "method": "Plane-wave PAW DFT in our DFT code, on the host's r²SCAN lattice, with the supercell fixed and all atoms free. Forms were relaxed from many starts and joined by climbing-image elastic bands, in r²SCAN at 420 eV, in 96 sites with one mean-value k-point. The search then went on from its low forms and hops in 324 sites with the Γ point. In all it took 79 relaxations and 46 bands in r²SCAN. r²SCAN's barrier is from single points on the deciding structures, at 520 eV with one mean-value k-point. HSE06's adds to each of those the change from r²SCAN to HSE06 in the 96-site cell, where both relaxed the forms and the bands. HSE06 had no search of its own. The barrier has no spin polarisation. Single points at 420 eV, with the searches' k-points, then tested the lowest form and the highest saddle against r²SCAN's triplet and, if that lay under 2.5 eV above, against a start with opposite spins. Warnings about magnetism can come from those. A charged cell has a uniform background, and no correction, which would nearly cancel in a barrier. There is no zero-point, thermal, spin–orbit or added dispersion term.", "known_errors": "Against measured barriers of interstitials, r²SCAN missed 13 in covalent semiconductors, mostly silicon, by 0.11 eV on average (at worst 0.75 too low); 5 of H, Li and He in TiO₂, SnO₂ and In₂O₃ by 0.42 eV on average (at worst 1.15 too low); and 10 loosely measured ones, most in nitrides, by 0.43 eV on average (at worst 1.15 too low). HSE06 did about as well. None was of a halogen or in HfO₂, ZrO₂ or Al₂O₃, and a measured barrier can include trapping or be along a harder direction. The search can miss a lower form or path. A second one, with other random starts and twice the effort, moved 3 of 97 barriers by over 0.1 eV. VASP, on the same structures, came within 0.02 eV of 18 r²SCAN barriers of closed-shell defects in hosts with a gap, on average, and 0.11 at worst.", "migration_barrier_eV": {"r2SCAN": 0.3, "HSE06": 0.29}, "r2SCAN_barrier_is_for_travel": "along [0 0 1]", "directions": {"about": "These are r²SCAN's as relaxed, and those by extent count from form A. Directions and planes are in the conventional cell, and stand for their equivalents, which together may span more dimensions than one path does. All but the lowest had a lighter search, and so are upper bounds.", "r2SCAN_barriers_by_extent_of_travel_eV": {"along [0 0 1]": 0.3, "in all three dimensions": 1.78}}, "path": {"about": "Structures and energies here are r²SCAN's as relaxed, before the final single points, and energies count from form A. A letter stands for all of a form's copies by symmetry, and a hop may be taken either way. Up to five of the lowest forms are listed, with those on the path. Other atoms than those named may lie well off their sites.", "forms": {"A": {"r2SCAN_energy_eV": 0.0, "is": "Ga between the sites. Nearest to the guest are 6 O at 1.88 to 2.05 Å."}, "B": {"r2SCAN_energy_eV": 0.69, "is": "Ga between the sites. Nearest to the guest are 4 O at 1.76 to 1.87 Å."}}, "hops": [{"hop": 1, "between": ["A", "A"], "largest_moves": "Ga by 1.5 Å", "r2SCAN_energies_along_it_eV": [0.0, 0.18, 0.3, 0.18, 0.0], "is_the_highest": true}], "a_sequence_of_hops_that_repeats": [1], "at_the_highest_saddle": "Nearest to the guest are 4 O at 1.82 to 1.87 Å."}, "r2SCAN_as_relaxed_by_sites_in_the_supercell_eV": {"96": 0.3, "324": 0.3, "96, for the larger cell's form and saddle": 0.3}, "structures": {"about": "The cells are the host's r²SCAN ones. The atoms are those within 4.5 Å of the guest, in Å from it, as r²SCAN relaxed them. The saddle needn't lie beside the lowest form.", "space_group": "I4_1/amd (141)", "conventional_cell_ang": [[6.624, 0.0, 0.0], [0.0, 6.624, 0.0], [0.0, 0.0, 5.988]], "supercell_ang": [[-9.935, 9.935, 8.982], [9.935, -9.935, 8.982], [9.935, 9.935, -8.982]], "lowest_form": ["Ga 0.00 0.00 0.00", "O 1.83 -0.30 0.30", "O -1.83 -0.30 -0.30", "O 0.40 1.57 -1.14", "O -0.40 1.58 1.14", "O -0.37 -1.36 1.49", "O 0.37 -1.36 -1.49", "Si -1.81 -1.63 0.75", "Si 1.81 -1.63 -0.75", "Zr -1.87 1.96 -0.84", "Zr 1.87 1.96 0.84", "O 1.70 0.59 2.64", "O -1.70 0.59 -2.64", "Si -1.66 1.74 2.23", "Si 1.66 1.74 -2.23", "Zr 1.75 -1.57 2.31", "Zr -1.75 -1.57 -2.31", "O 1.79 -2.77 0.37", "O -1.79 -2.77 -0.37", "O -2.86 1.84 1.14", "O 2.86 1.84 -1.14", "O -1.68 0.53 3.30", "O 1.68 0.53 -3.30", "O -2.89 -1.59 1.90", "O 2.89 -1.59 -1.90", "O 1.62 3.91 0.32", "O -1.62 3.91 -0.32", "O 1.69 3.02 2.68", "O -1.68 3.02 -2.69", "O 0.43 -1.51 4.11", "O -0.43 -1.51 -4.11", "O -3.83 1.82 -1.20", "O 3.83 1.82 1.20", "O 3.77 -1.51 1.84", "O -3.77 -1.51 -1.84", "Zr -1.72 -1.53 3.83", "Zr 1.72 -1.53 -3.83", "Si 1.67 1.78 3.75", "Si -1.67 1.78 -3.76"], "highest_saddle": ["Ga 0.00 0.00 0.00", "O -0.37 1.72 -0.48", "O 1.72 -0.37 0.48", "O -1.57 -0.38 0.95", "O -0.38 -1.57 -0.95", "Si -1.77 -1.77 0.00", "O 1.64 0.49 -1.83", "O 0.49 1.64 1.83", "Zr 1.96 1.96 0.00", "Si -1.69 1.76 -1.54", "Si 1.76 -1.69 1.54", "Zr -1.72 1.87 1.59", "Zr 1.87 -1.72 -1.59", "O -1.62 0.47 -2.51", "O 0.47 -1.62 2.51", "O -2.81 1.77 -0.38", "O 1.77 -2.81 0.38", "O -2.86 -1.68 -1.13", "O -1.68 -2.86 1.13", "O 0.51 -1.60 -3.38", "O -1.60 0.51 3.38", "Si 1.70 1.69 -2.97", "Si 1.69 1.70 2.97", "Zr -1.64 -1.61 -3.07", "Zr -1.61 -1.64 3.07", "O 1.78 2.95 -1.91", "O 2.95 1.78 1.91", "O -1.61 2.96 -2.58", "O 2.96 -1.61 2.58", "O 3.89 1.72 -0.44", "O 1.72 3.89 0.44", "O -1.57 3.84 1.07", "O 3.84 -1.57 -1.07", "O 0.48 1.71 -4.03", "O 1.71 0.48 4.03"]}, "warnings_in_any_run_including_those_set_aside": {"cutoff_below_recommended": "The cutoff of 420 eV is below the recommended 500 eV.", "changed_orbitals": "An atom's p, d or f electrons moved to other orbitals or atoms between two SCF runs.", "neb_end_point": "The first end point is at least 0.777 eV higher than another geometry on the same side of the energy maximum, so the barrier from this end point is underestimated.", "lost_moment": "An atom or the cell lost its initial magnetic moment."}, "run_times": ["a first look at one charge, with several r²SCAN relaxations side by side, in our DFT code (97 atoms): 188 s on 16 vCPUs (AMD EPYC).", "a stretch of the search, which is many r²SCAN relaxations and elastic bands, in our DFT code, 2 runs (97 to 325 atoms): 1,541 to 4,137 s each on 16 vCPUs (AMD EPYC).", "r²SCAN single point, in our DFT code, 2 runs (97 atoms): 24 to 31 s each on 16 vCPUs (AMD EPYC).", "r²SCAN single point, at the higher cutoff and on the finer mesh, in our DFT code, 2 runs (325 atoms): 88 s each on 16 vCPUs (AMD EPYC).", "relaxations in r²SCAN and then in HSE06, in our DFT code (97 atoms): 68 s on 16 vCPUs (AMD EPYC).", "elastic bands in r²SCAN and then in HSE06, with their ends' relaxations, in our DFT code (97 atoms): 295 s on 16 vCPUs (AMD EPYC).", "HSE06 single point, in our DFT code (97 atoms): 50 s on 16 vCPUs (AMD EPYC).", "r²SCAN single points that test a closed shell against spin-polarised states, in our DFT code, 3 runs (97 to 325 atoms): 53 to 333 s each on 16 vCPUs (AMD EPYC)."]}